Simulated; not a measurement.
{"formula": "MgVRh", "space_group": "P4/nmm", "property": "relaxed structure and formation energy", "method": {"name": "r²SCAN", "program": "dft", "known_error": "On alloys and other crystals with few anions or none in our tests, it missed measured formation enthalpies by 0.05 eV per atom and volumes by 1.5% on average. Its competing phases and elements may have used any of our builds. Put on one zero, their energies agreed within 0.13 meV per atom in nine of ten, but about one magnetic run in fifty ended in another state."}, "notes": ["A learned potential took the relaxation's first steps, and DFT finished it. No distortion of lower symmetry was looked for, except any that an order of spins or orbitals brings, so the crystal may be unstable against one.", "The hull is built from a list of measured and predicted phases of these elements, in the same method. Most of those were relaxed by a learned potential and then loosely by DFT, which in a few left the potential's cell as it was.", "In our tests the cohesive energies of 22 transition metals missed by 0.4 eV per atom on average, and a compound carries its elements' errors in proportion.", "The states at the Fermi level are averaged over about 0.1 eV.", "The formation energy is relative to hcp Mg, bcc V and fcc Rh.", "Our list of phases has no other structure of this formula, so none was compared."], "structure": {"origin_choice": 2, "cell": {"a": 2.976, "c": 10.439}, "sites": [["Mg", "2c", 0.25, 0.25, 0.1203], ["V", "2c", 0.25, 0.25, 0.426], ["Rh", "2c", 0.25, 0.25, 0.7098]], "relaxed_in": "r²SCAN", "before_relaxation": {"source": "a guess, made by putting other elements into another crystal's structure, and relaxing or resizing it with learned potentials", "space_group": "P4/nmm", "origin_choice": 2, "cell": {"a": 2.97, "c": 10.519}, "sites": [["Mg", "2c", 0.25, 0.25, 0.1213], ["V", "2c", 0.25, 0.25, 0.4251], ["Rh", "2c", 0.25, 0.25, 0.7094]]}}, "values": {"formation_energy_eV_per_atom": -0.431, "energy_above_hull_meV_per_atom": 2, "cohesive_energy_eV_per_atom": 4.37, "band_gap_eV": 0.0, "states_at_fermi_level_per_eV_per_atom": 0.47, "unenhanced_sommerfeld_coefficient_mJ_per_K2_per_mol_of_atoms": 1.11, "density_g_per_cm3": 6.4, "volume_Å3_per_atom": 15.41, "magnetic_order": "none", "dimensions_of_bonding": 3, "is_polar": false, "nearest_neighbours_Å": {"V–Rh": 2.54, "Mg–Rh": 2.75}, "neighbours": {"Mg": "4 Rh at 2.75 Å, 8 Mg (4 at 2.98 and 4 at 3.28 Å) and 1 V at 3.19 Å", "V": "5 Rh (4 at 2.54 and 1 at 2.96 Å) and 8 V (4 at 2.61 and 4 at 2.98 Å)", "Rh": "5 V (4 at 2.54 and 1 at 2.96 Å), 4 Mg at 2.75 Å and 4 Rh at 2.98 Å"}, "lowest_mixture_of_other_formulas": [{"formula": "Mg2Rh", "space_group": "I4/mmm", "share_of_atoms": 0.4, "formation_energy_eV_per_atom": -0.429, "structure_is_from": "the Materials Project"}, {"formula": "MgV2Rh2", "space_group": "I4/mmm", "share_of_atoms": 0.333, "formation_energy_eV_per_atom": -0.49, "structure_is_from": "our own calculations"}, {"formula": "V3Rh", "space_group": "Pm-3n", "share_of_atoms": 0.267, "formation_energy_eV_per_atom": -0.365, "structure_is_from": "the Materials Project"}], "energy_above_that_mixture_meV_per_atom": 2}, "notes_on_the_results": {"notes": ["The relaxed crystal is itself among the listed phases, one built by analogy with a form of LiVRh.", "No lower state came from starting with parallel or opposed spins."]}, "run_times": {"relaxation_and_ground_state": ["The learned potential PET-OMat, first guess at the structure, which DFT may not use (6 atoms): 10 s on 4 vCPUs (AMD EPYC).", "r²SCAN single point, 9 runs: from 6 s (6 atoms, 432 k-points, light settings) to 26 s (12 atoms, 196 k-points, spin-polarised, light settings) on 4 vCPUs (AMD EPYC), summing to 1.9 min.", "r²SCAN single point (12 atoms, 216 k-points, spin-polarised, light settings): 14 s on 16 vCPUs (AMD EPYC).", "r²SCAN relaxation (6 atoms, 392 k-points, 8 steps): 22 s on 4 vCPUs (AMD EPYC).", "r²SCAN relaxation (6 atoms, 972 k-points, 6 steps): 12 s on 16 vCPUs (AMD EPYC).", "r²SCAN single point with band energies (6 atoms, 484 k-points, bands at 241 k-points): 10 s on 4 vCPUs (AMD EPYC).", "Together these used 17 vCPU-minutes."]}}